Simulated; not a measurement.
{"formula": "Sr3Mg6In5", "space_group": "Immm", "property": "phonon-limited electrical resistivity", "method": {"name": "Harmonic phonons and their coupling to the electrons by linear response in r²SCAN, without spin–orbit coupling, and then the Boltzmann equation, whose result our own script scales to the converged plasma energy", "program": "dft", "known_error": "In our tests it gave 0.35 to 1.6 times the measured resistivities of 37 compounds, and typically 0.85 times."}, "notes": ["Sr and Mg are ordered here on sites with like surroundings, over which a real sample may mix them at random. The resistivity is the ordered model's. Scattering by disorder is left out, and can far outweigh the phonons', so the disordered alloy's may be many times higher.", "The mesh of phonons stands for a supercell 15 Å wide. The electrons' smearing of 0.4 eV, with which the phonons were calculated, can hide a weak charge-density wave. For the sums over the Fermi surface, the phonons and their coupling were interpolated onto a much denser mesh.", "The resistivity that is given without an axis is the inverse of the conductivity's mean over directions, the mean free path is a mean too, and the plasma energy a root mean square.", "In our tests on 20 superconductors, λ in r²SCAN was typically 1.5 times the value inferred from experiment."], "caution": "Some of these results are doubtful; see the notes after them.", "values": {"resistivity_300K_microohm_cm": 50, "resistivity_by_axis_300K_microohm_cm": {"a": 38, "b": 40, "c": 110}, "resistivity_rise_300K_percent_per_K": 0.35, "resistivity_77K_microohm_cm": 9.8, "resistivity_of_8nm_wire_along_best_of_three_axes_300K_microohm_cm": 57, "current_weighted_mean_free_path_300K_nm": 5.4, "drude_lifetime_300K_fs": 8.3, "electronic_thermal_conductivity_by_wiedemann_franz_300K_W_per_m_K": 15, "plasma_energy_eV": 3.4, "plasma_energy_by_axis_eV": {"a": 3.8, "b": 3.9, "c": 2.3}, "root_mean_square_fermi_speed_1e6_m_per_s": 0.47, "states_of_both_spins_at_fermi_level_per_eV_per_atom": 0.55, "electron_phonon_coupling_lambda": 0.57, "transport_electron_phonon_coupling": 0.56, "phonon_energy_below_which_half_of_the_transport_coupling_lies_meV": 9.6, "phonon_energy_below_which_half_of_the_resistivity_at_77K_lies_meV": 8.4}, "structure": {"cell": {"a": 4.962, "b": 10.586, "c": 14.588}, "sites": [["Sr", "2a", 0, 0, 0], ["Sr", "4i", 0, 0, 0.2878], ["Mg", "4h", 0, 0.18, 0.5], ["Mg", "8l", 0, 0.2834, 0.1445], ["In", "2d", 0.5, 0, 0.5], ["In", "8l", 0, 0.362, 0.3463]], "relaxed_in": "r²SCAN", "starting_structure": "a calculated one from the Alexandria database"}, "ground_state": {"method": "r²SCAN", "program": "dft", "energy_above_hull_meV_per_atom": 4, "magnetic_order": "none"}, "notes_on_the_results": {"notes": ["The density of states is averaged over much less than 0.1 eV, and a mean over that range differs from it.", "In μΩ cm, the resistivity is 1207 times the transport coupling, λ_tr, over the square of the plasma energy in eV, times 0.98 for how fully 300 K excites the phonons, and times 0.89 for the rest: the current favours the states that scatter least, and the bands change within kT of the Fermi level. The rise with temperature and the value at 77 K are by Ziman's formula, which at 77 K lay 10 to 80% above the full Boltzmann equation in our tests.", "The wire is a square one along a, the best of three directions at right angles, whose walls scatter every electron diffusely. Wires in other directions may differ: in our two tests on cubic metals, they gave up to 7% more in NiAl, and about twice as much in ReO₃.", "The mean free path isn't scaled to the converged plasma energy, and its convergence with the mesh for the Fermi surface wasn't checked. With an eighth of the points on the mesh for the Fermi surface, the resistivity comes out within 1%, and the wire's differs by 1%. The full mesh's density of states is within 3% of the converged one. The phonons' own mesh wasn't refined. The phonons were calculated directly at none of the wavevectors that would double the primitive cell, so an instability there could be missed.", "The Fermi level lies on a narrow peak, where the density of states is 33% above its mean over about 0.2 eV either way. The smeared phonons don't feel that peak, and scattering would wash it out, so λ may be too high."]}, "run_times": {"this_property": ["r²SCAN single point (14 atoms, 45 k-points): 12 s on 4 vCPUs (Intel Xeon).", "r²SCAN single point (14 atoms, 288 k-points): 15 s on 16 vCPUs (Intel Xeon).", "r²SCAN relaxation (14 atoms, 96 k-points, 3 steps): 10 s on 16 vCPUs (Intel Xeon).", "r²SCAN DFPT electron–phonon coupling with its ground state, Boltzmann resistivity and Eliashberg equations (14 atoms, 72 k-points, 9-point q-mesh, 1,944-point fine k- and q-mesh): 78 min on 60 vCPUs (Intel Xeon).", "Together these used 78 vCPU-hours."]}}